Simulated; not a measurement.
{"formula": "LiPdIO6", "space_group": "P-31c", "property": "spin–orbit splittings at the band edges", "method": {"name": "r²SCAN with spin–orbit coupling", "program": "dft", "known_error": "In our tests on 11 semiconductors with no atom heavier than tellurium, r²SCAN's split-off energies were typically 5% under the measured ones (in Carrier and Wei, arXiv:cond-mat/0403409), while its gaps are usually too narrow, and its spin splittings have had only one test against measurement (Sakano et al., arXiv:1205.3005)."}, "notes": ["The bands, and so the gap, were made self-consistent with spin–orbit coupling, with no atom moved.", "The crystal has an inversion, which with time reversal keeps every level twofold, so no band's spins are split.", "Coordinates of k are in the reciprocal axes of the conventional cell.", "The remaining notes are on the crystal's structure and ground state.", "In our tests on compounds of Rh, Ir, Pd, Pt or Au with oxygen or a halogen, the gap in r²SCAN was typically 30 to 50% narrower than HSE06's, which may itself be too wide."], "values": {"r²SCAN_gap_without_the_coupling_eV": 2.06, "r²SCAN_gap_with_the_coupling_eV": 2.07, "valence_top_at": "near k = (0.54, −0.27, 0.4)", "conduction_bottom_at": "near k = (0.26, 0.25, 0.36)", "valence_spin_splitting_meV": 0, "valence_spin_splitting_coefficient_α_eV_Å": 0, "conduction_spin_splitting_meV": 0, "conduction_spin_splitting_coefficient_α_eV_Å": 0}, "structure": {"cell": {"a": 5.088, "c": 9.332}, "sites": [["Li", "2b", 0, 0, 0], ["Pd", "2c", "1/3", "2/3", 0.25], ["I", "2d", "2/3", "1/3", 0.25], ["O", "12i", 0.0146, 0.3667, 0.6368]], "relaxed_in": "r²SCAN", "starting_structure": "a calculated one from the Alexandria database"}, "ground_state": {"method": "r²SCAN", "program": "dft", "energy_above_hull_meV_per_atom": 13, "magnetic_order": "none"}, "notes_on_the_results": {"notes": ["Without the coupling, neither edge is a threefold level that lies clear of the other bands, so no split-off energy is given."]}, "run_times": {"this_property": ["r²SCAN+SOC single point with band energies (18 atoms, 48 k-points, with a search for the band edges over many further k-points): 14 s on 16 vCPUs (Intel Xeon)."]}}